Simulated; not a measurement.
{"material": "amorphous Si₀.₈La₀.₂O₁.₆₃N₀.₁₈ on GaN", "family": "amorphous insulators on GaN and silicon carbide", "design": {"channel": "GaN", "host": "Si", "guest": "La", "share": 0.2, "nitrogen": 0.1}, "what": "one periodic stack of amorphous Si₀.₈La₀.₂O₁.₆₃N₀.₁₈ and GaN(0001), with two interfaces", "formula": "Ga120La8H18N128O73Si32", "method": "Quenched from the melt with the learned potential PET-MAD, and partly relaxed in r²SCAN with the channel's inner planes held. The barriers use this stack's line-up, HSE06 edges for the channel, and dielectric-dependent PBE0 edges for the vibrating glass. The channel is two mirrored halves, whose backs are capped with hydrogen and face each other across a gap.", "check_against_measurements": {"summary": "Barriers for holes were compared with 18 photoemission values from three groups, mostly of simple oxides on GaN. A change of insulator within one group's values was 0.63 eV off, against 1.03 eV for predicting no change, but among the metal oxides alone it was hardly better than predicting no change. Barriers for electrons failed the same check (1.6 eV off, no better than no change), and oxynitrides, the interface's own dipole and the other properties are unchecked.", "properties": {"barrier for holes": {"bar": "missed, with an error in a change of 0.63 eV, where 0.5 was allowed and predicting no change gives 1.03", "least_change_taken_as_resolved": "0.65 eV"}}, "failed": {"barrier for electrons": "an error in a change of 1.63 eV, against a bar of 0.50 and 1.60 for predicting no change"}}, "known_limit": "Against 12 measured cases on GaN and SiC, ten of this method's conduction edges were within about 0.8 eV, as often high as low. MgO's was about 3 eV too low, and that of an oxide of Al and Ti 1.5 eV too high. So a change in the barrier for electrons between insulators was no better than predicting none.", "caveats": ["By our own rule, a cell is partly crystallised if its cations' strongest Bragg peak is over half a perfect crystal's. Glassy ones have 0.15 to 0.4 of it, and some lie between.", "The hybrid's gaps of these glasses can miss those of real films by about 2 eV either way. Silica's is 9.9 eV against a measured 8.9 (Afanas'ev and Stesmans, 2000), and MgO's barriers on GaN are 2.3 eV for holes and 0.1 for electrons, against a measured 1.2 and 2.8 (Supardan and colleagues, 2019)."], "against_photoemission": "This very pair wasn't compared. In the check's SiO₂ on GaN, the barrier for holes is within 0.1 eV of the median of 2 series of measurements (whose values span 1.2 eV). Nitrogen moves the valence edge, and this design may miss by another amount.", "quench_ps": 13.8, "partly_crystallised": false, "strongest_bragg_peak_of_the_cations": 0.203, "barriers_ev": {"electrons": 2.418, "holes": 1.898}, "r2scan_gap_at_one_k_point_ev": 1.842, "largest_force_left_ev_angstrom": 0.058, "structure_from_learned_potential": {"lattice_angstrom": [[9.567, 5.524, 0.0], [-9.567, 5.524, 0.0], [0.0, 0.0, 47.724]], "sites_fractional": [["Ga", 0.0027, 0.5057, 0.5857], ["Ga", 0.1693, 0.8366, 0.5868], ["Ga", 0.9984, 0.9999, 0.5877], ["Ga", 0.1705, 0.3359, 0.5837], ["Ga", 0.3351, 0.6694, 0.5921], ["Ga", 0.3339, 0.1729, 0.5907], ["Ga", 0.4978, 0.5001, 0.5875], ["Ga", 0.6658, 0.8317, 0.586], ["Ga", 0.5124, 0.0117, 0.5901], ["Ga", 0.6698, 0.3394, 0.587], ["Ga", 0.8365, 0.6666, 0.5859], ["Ga", 0.8376, 0.1735, 0.5878], ["N", 0.1737, 0.6713, 0.5744], ["N", 0.3405, 0.0065, 0.5772], ["N", 0.165, 0.1636, 0.5739], ["N", 0.3372, 0.5064, 0.5735], ["N", 0.5022, 0.8401, 0.5762], ["N", 0.5008, 0.3362, 0.5748], ["N", 0.6665, 0.6646, 0.5738], ["N", 0.8317, 0.003, 0.5747], ["N", 0.6711, 0.1719, 0.5739], ["N", 0.8355, 0.5021, 0.5728], ["N", 0.0032, 0.8372, 0.5732], ["N", 0.0026, 0.3379, 0.5739], ["Ga", 0.1688, 0.6675, 0.5337], ["Ga", 0.3351, 0.0017, 0.5346], ["Ga", 0.1666, 0.1651, 0.5333], ["Ga", 0.3349, 0.5024, 0.5332], ["Ga", 0.4992, 0.8341, 0.5344], ["Ga", 0.4997, 0.3336, 0.5338], ["Ga", 0.6663, 0.6656, 0.533], ["Ga", 0.8334, 0.0007, 0.5335], ["Ga", 0.6668, 0.1667, 0.5334], ["Ga", 0.8333, 0.5, 0.5326], ["Ga", 0.0007, 0.8341, 0.533], ["Ga", 0.9997, 0.3337, 0.5329], ["N", 0.0, 0.5, 0.5201], ["N", 0.1667, 0.8333, 0.5201], ["N", 0.0, 0.0, 0.5201], ["N", 0.1667, 0.3333, 0.5201], ["N", 0.3333, 0.6667, 0.5201], ["N", 0.3333, 0.1667, 0.5201], ["N", 0.5, 0.5, 0.5201], ["N", 0.6667, 0.8333, 0.5201], ["N", 0.5, 0.0, 0.5201], ["N", 0.6667, 0.3333, 0.5201], ["N", 0.8333, 0.6667, 0.5201], ["N", 0.8333, 0.1667, 0.5201], ["Ga", 0.0, 0.5, 0.4791], ["Ga", 0.1667, 0.8333, 0.4791], ["Ga", 0.0, 0.0, 0.4791], ["Ga", 0.1667, 0.3333, 0.4791], ["Ga", 0.3333, 0.6667, 0.4791], ["Ga", 0.3333, 0.1667, 0.4791], ["Ga", 0.5, 0.5, 0.4791], ["Ga", 0.6667, 0.8333, 0.4791], ["Ga", 0.5, 0.0, 0.4791], ["Ga", 0.6667, 0.3333, 0.4791], ["Ga", 0.8333, 0.6667, 0.4791], ["Ga", 0.8333, 0.1667, 0.4791], ["N", 0.1667, 0.6667, 0.4657], ["N", 0.3333, 1.0, 0.4657], ["N", 0.1667, 0.1667, 0.4657], ["N", 0.3333, 0.5, 0.4657], ["N", 0.5, 0.8333, 0.4657], ["N", 0.5, 0.3333, 0.4657], ["N", 0.6667, 0.6667, 0.4657], ["N", 0.8333, 1.0, 0.4657], ["N", 0.6667, 0.1667, 0.4657], ["N", 0.8333, 0.5, 0.4657], ["N", 0.0, 0.8333, 0.4657], ["N", 1.0, 0.3333, 0.4657], ["Ga", 0.1667, 0.6667, 0.4246], ["Ga", 0.3333, 1.0, 0.4246], ["Ga", 0.1667, 0.1667, 0.4246], ["Ga", 0.3333, 0.5, 0.4246], ["Ga", 0.5, 0.8333, 0.4246], ["Ga", 0.5, 0.3333, 0.4246], ["Ga", 0.6667, 0.6667, 0.4246], ["Ga", 0.8333, 1.0, 0.4246], ["Ga", 0.6667, 0.1667, 0.4246], ["Ga", 0.8333, 0.5, 0.4246], ["Ga", 0.0, 0.8333, 0.4246], ["Ga", 1.0, 0.3333, 0.4246], ["N", 0.0, 0.5, 0.4112], ["N", 0.1667, 0.8333, 0.4112], ["N", 0.0, 0.0, 0.4112], ["N", 0.1667, 0.3333, 0.4112], ["N", 0.3333, 0.6667, 0.4112], ["N", 0.3333, 0.1667, 0.4112], ["N", 0.5, 0.5, 0.4112], ["N", 0.6667, 0.8333, 0.4112], ["N", 0.5, 0.0, 0.4112], ["N", 0.6667, 0.3333, 0.4112], ["N", 0.8333, 0.6667, 0.4112], ["N", 0.8333, 0.1667, 0.4112], ["Ga", 0.0, 0.5, 0.3702], ["Ga", 0.1667, 0.8333, 0.3702], ["Ga", 0.0, 0.0, 0.3702], ["Ga", 0.1667, 0.3333, 0.3702], ["Ga", 0.3333, 0.6667, 0.3702], ["Ga", 0.3333, 0.1667, 0.3702], ["Ga", 0.5, 0.5, 0.3702], ["Ga", 0.6667, 0.8333, 0.3702], ["Ga", 0.5, 0.0, 0.3702], ["Ga", 0.6667, 0.3333, 0.3702], ["Ga", 0.8333, 0.6667, 0.3702], ["Ga", 0.8333, 0.1667, 0.3702], ["N", 0.1667, 0.6667, 0.3568], ["N", 0.3333, 1.0, 0.3568], ["N", 0.1667, 0.1667, 0.3568], ["N", 0.3333, 0.5, 0.3568], ["N", 0.5, 0.8333, 0.3568], ["N", 0.5, 0.3333, 0.3568], ["N", 0.6667, 0.6667, 0.3568], ["N", 0.8333, 1.0, 0.3568], ["N", 0.6667, 0.1667, 0.3568], ["N", 0.8333, 0.5, 0.3568], ["N", 0.0, 0.8333, 0.3568], ["N", 1.0, 0.3333, 0.3568], ["H", 0.3333, 1.0, 0.3354], ["H", 0.1667, 0.1667, 0.3354], ["H", 0.3333, 0.5, 0.3354], ["H", 0.5, 0.8333, 0.3354], ["H", 0.6667, 0.6667, 0.3354], ["H", 0.6667, 0.1667, 0.3354], ["H", 0.8333, 0.5, 0.3354], ["H", 0.0, 0.8333, 0.3354], ["H", 1.0, 0.3333, 0.3354], ["Ga", 0.0039, 0.5059, 0.0009], ["Ga", 0.1706, 0.8382, 0.9995], ["Ga", 0.9993, 0.0105, 0.0022], ["Ga", 0.1618, 0.319, 0.001], ["Ga", 0.3318, 0.6628, 0.9997], ["Ga", 0.3393, 0.1787, 0.0011], ["Ga", 0.4859, 0.4824, 0.0016], ["Ga", 0.6712, 0.8326, 0.997], ["Ga", 0.51, 0.0019, 0.9989], ["Ga", 0.6738, 0.3289, 0.998], ["Ga", 0.8332, 0.6675, 0.9999], ["Ga", 0.8444, 0.1697, 0.9993], ["N", 0.1719, 0.6729, 0.014], ["N", 0.3404, 0.0068, 0.0108], ["N", 0.1722, 0.1623, 0.0165], ["N", 0.3272, 0.4929, 0.0138], ["N", 0.5024, 0.8293, 0.0117], ["N", 0.5115, 0.3329, 0.0141], ["N", 0.6586, 0.6575, 0.0108], ["N", 0.8273, 0.9966, 0.0144], ["N", 0.6749, 0.1675, 0.0139], ["N", 0.832, 0.5011, 0.0131], ["N", 0.999, 0.8382, 0.0125], ["N", 0.0046, 0.3402, 0.0136], ["Ga", 0.1675, 0.6673, 0.0544], ["Ga", 0.3348, 0.0011, 0.0534], ["Ga", 0.1675, 0.1663, 0.056], ["Ga", 0.3321, 0.4992, 0.0546], ["Ga", 0.501, 0.833, 0.0533], ["Ga", 0.5024, 0.3332, 0.0548], ["Ga", 0.6657, 0.6661, 0.0535], ["Ga", 0.8317, 0.9997, 0.0546], ["Ga", 0.6682, 0.1672, 0.054], ["Ga", 0.8323, 0.4993, 0.054], ["Ga", 0.0002, 0.8343, 0.0541], ["Ga", 0.0, 0.334, 0.0543], ["N", 0.0, 0.5, 0.0678], ["N", 0.1667, 0.8333, 0.0678], ["N", 0.0, 0.0, 0.0678], ["N", 0.1667, 0.3333, 0.0678], ["N", 0.3333, 0.6667, 0.0678], ["N", 0.3333, 0.1667, 0.0678], ["N", 0.5, 0.5, 0.0678], ["N", 0.6667, 0.8333, 0.0678], ["N", 0.5, 0.0, 0.0678], ["N", 0.6667, 0.3333, 0.0678], ["N", 0.8333, 0.6667, 0.0678], ["N", 0.8333, 0.1667, 0.0678], ["Ga", 0.0, 0.5, 0.1088], ["Ga", 0.1667, 0.8333, 0.1088], ["Ga", 0.0, 0.0, 0.1088], ["Ga", 0.1667, 0.3333, 0.1088], ["Ga", 0.3333, 0.6667, 0.1088], ["Ga", 0.3333, 0.1667, 0.1088], ["Ga", 0.5, 0.5, 0.1088], ["Ga", 0.6667, 0.8333, 0.1088], ["Ga", 0.5, 0.0, 0.1088], ["Ga", 0.6667, 0.3333, 0.1088], ["Ga", 0.8333, 0.6667, 0.1088], ["Ga", 0.8333, 0.1667, 0.1088], ["N", 0.1667, 0.6667, 0.1223], ["N", 0.3333, 1.0, 0.1223], ["N", 0.1667, 0.1667, 0.1223], ["N", 0.3333, 0.5, 0.1223], ["N", 0.5, 0.8333, 0.1223], ["N", 0.5, 0.3333, 0.1223], ["N", 0.6667, 0.6667, 0.1223], ["N", 0.8333, 1.0, 0.1223], ["N", 0.6667, 0.1667, 0.1223], ["N", 0.8333, 0.5, 0.1223], ["N", 0.0, 0.8333, 0.1223], ["N", 1.0, 0.3333, 0.1223], ["Ga", 0.1667, 0.6667, 0.1633], ["Ga", 0.3333, 1.0, 0.1633], ["Ga", 0.1667, 0.1667, 0.1633], ["Ga", 0.3333, 0.5, 0.1633], ["Ga", 0.5, 0.8333, 0.1633], ["Ga", 0.5, 0.3333, 0.1633], ["Ga", 0.6667, 0.6667, 0.1633], ["Ga", 0.8333, 1.0, 0.1633], ["Ga", 0.6667, 0.1667, 0.1633], ["Ga", 0.8333, 0.5, 0.1633], ["Ga", 0.0, 0.8333, 0.1633], ["Ga", 1.0, 0.3333, 0.1633], ["N", 0.0, 0.5, 0.1767], ["N", 0.1667, 0.8333, 0.1767], ["N", 0.0, 0.0, 0.1767], ["N", 0.1667, 0.3333, 0.1767], ["N", 0.3333, 0.6667, 0.1767], ["N", 0.3333, 0.1667, 0.1767], ["N", 0.5, 0.5, 0.1767], ["N", 0.6667, 0.8333, 0.1767], ["N", 0.5, 0.0, 0.1767], ["N", 0.6667, 0.3333, 0.1767], ["N", 0.8333, 0.6667, 0.1767], ["N", 0.8333, 0.1667, 0.1767], ["Ga", 0.0, 0.5, 0.2177], ["Ga", 0.1667, 0.8333, 0.2177], ["Ga", 0.0, 0.0, 0.2177], ["Ga", 0.1667, 0.3333, 0.2177], ["Ga", 0.3333, 0.6667, 0.2177], ["Ga", 0.3333, 0.1667, 0.2177], ["Ga", 0.5, 0.5, 0.2177], ["Ga", 0.6667, 0.8333, 0.2177], ["Ga", 0.5, 0.0, 0.2177], ["Ga", 0.6667, 0.3333, 0.2177], ["Ga", 0.8333, 0.6667, 0.2177], ["Ga", 0.8333, 0.1667, 0.2177], ["N", 0.1667, 0.6667, 0.2311], ["N", 0.3333, 1.0, 0.2311], ["N", 0.1667, 0.1667, 0.2311], ["N", 0.3333, 0.5, 0.2311], ["N", 0.5, 0.8333, 0.2311], ["N", 0.5, 0.3333, 0.2311], ["N", 0.6667, 0.6667, 0.2311], ["N", 0.8333, 1.0, 0.2311], ["N", 0.6667, 0.1667, 0.2311], ["N", 0.8333, 0.5, 0.2311], ["N", 0.0, 0.8333, 0.2311], ["N", 1.0, 0.3333, 0.2311], ["H", 0.3333, 1.0, 0.2525], ["H", 0.1667, 0.1667, 0.2525], ["H", 0.3333, 0.5, 0.2525], ["H", 0.5, 0.8333, 0.2525], ["H", 0.6667, 0.6667, 0.2525], ["H", 0.6667, 0.1667, 0.2525], ["H", 0.8333, 0.5, 0.2525], ["H", 0.0, 0.8333, 0.2525], ["H", 1.0, 0.3333, 0.2525], ["N", 0.3612, 0.6724, 0.6307], ["Si", 0.8275, 0.8098, 0.636], ["O", 0.4538, 0.3263, 0.8529], ["O", 0.3474, 0.32, 0.9724], ["O", 0.535, 0.6382, 0.7408], ["O", 0.6669, 0.7245, 0.8444], ["O", 0.1544, 0.9355, 0.8381], ["O", 0.0084, 0.539, 0.6243], ["O", 0.0137, 0.663, 0.6697], ["O", 0.745, 0.2626, 0.6724], ["O", 0.2007, 0.0436, 0.7777], ["O", 0.3462, 0.4569, 0.9265], ["O", 0.5046, 0.9018, 0.7409], ["Si", 0.6787, 0.1596, 0.9486], ["O", 0.889, 0.4228, 0.836], ["Si", 0.3179, 0.2996, 0.9374], ["O", 0.3369, 0.3961, 0.8095], ["O", 0.8419, 0.2106, 0.6264], ["Si", 0.3941, 0.215, 0.7236], ["O", 0.1079, 0.9167, 0.6903], ["O", 0.5608, 0.0147, 0.9623], ["Si", 0.805, 0.7801, 0.9386], ["O", 0.1242, 0.1751, 0.8295], ["O", 0.0185, 0.1598, 0.9766], ["Si", 0.6027, 0.542, 0.7334], ["Si", 0.8586, 0.3777, 0.8689], ["Si", 0.7073, 0.2192, 0.6389], ["O", 0.6618, 0.2901, 0.9597], ["O", 0.6896, 0.3412, 0.6249], ["O", 0.7515, 0.8483, 0.962], ["O", 0.7461, 0.8725, 0.7143], ["Si", 0.1022, 0.6213, 0.8972], ["La", 0.7112, 0.8898, 0.763], ["O", 0.8094, 0.2089, 0.8677], ["La", 0.0803, 0.4042, 0.6567], ["O", 0.9919, 0.5415, 0.9643], ["O", 0.6588, 0.0944, 0.7759], ["Si", 0.1279, 0.1169, 0.7601], ["O", 0.0533, 0.6817, 0.7224], ["Si", 0.0042, 0.6767, 0.6363], ["N", 0.9264, 0.1297, 0.9127], ["Si", 0.754, 0.8986, 0.8475], ["O", 0.4646, 0.4927, 0.6295], ["Si", 0.5714, 0.0673, 0.7474], ["O", 0.7081, 0.9608, 0.8213], ["O", 0.2311, 0.1702, 0.7318], ["Si", 0.451, 0.3526, 0.8209], ["Si", 0.2523, 0.5258, 0.9374], ["O", 0.228, 0.6132, 0.9126], ["Si", 0.0639, 0.5379, 0.7251], ["O", 0.6003, 0.4948, 0.8112], ["Si", 0.3596, 0.0806, 0.7822], ["O", 0.8258, 0.8215, 0.6699], ["O", 0.1463, 0.8226, 0.9616], ["Si", 0.1633, 0.3125, 0.8087], ["O", 0.4446, 0.2203, 0.8018], ["O", 0.1277, 0.2418, 0.777], ["O", 0.1061, 0.0611, 0.8802], ["O", 0.4451, 0.1278, 0.7493], ["La", 0.3417, 0.0203, 0.6563], ["O", 0.2777, 0.8232, 0.6889], ["O", 0.3301, 0.6312, 0.9625], ["O", 0.1845, 0.3379, 0.6218], ["Si", 0.0808, 0.0295, 0.8472], ["Si", 0.2087, 0.8203, 0.8441], ["O", 0.0071, 0.4655, 0.8846], ["La", 0.5798, 0.0686, 0.8257], ["O", 0.1403, 0.6833, 0.8212], ["O", 0.6804, 0.1291, 0.9148], ["O", 0.2561, 0.3415, 0.6705], ["N", 0.33, 0.1966, 0.6295], ["O", 0.487, 0.3778, 0.7302], ["Si", 0.495, 0.6574, 0.6417], ["O", 0.4327, 0.2785, 0.922], ["O", 0.9731, 0.0139, 0.7486], ["Si", 0.0095, 0.2164, 0.9442], ["O", 0.3766, 0.893, 0.8423], ["Si", 0.0367, 0.0584, 0.9104], ["O", 0.0102, 0.6627, 0.9171], ["N", 0.5398, 0.6902, 0.6756], ["O", 0.3851, 0.9578, 0.7905], ["O", 0.1808, 0.575, 0.7498], ["Si", 0.8133, 0.5889, 0.7824], ["La", 0.9914, 0.0366, 0.6982], ["Si", 0.1133, 0.7741, 0.6939], ["O", 0.6963, 0.6691, 0.9175], ["O", 0.8685, 0.6928, 0.9591], ["O", 0.4124, 0.1613, 0.6947], ["La", 0.58, 0.4556, 0.895], ["O", 0.9225, 0.2061, 0.6941], ["La", 0.3838, 0.7026, 0.7082], ["O", 0.9049, 0.4027, 0.7208], ["Si", 0.7841, 0.1028, 0.8947], ["O", 0.6753, 0.156, 0.7219], ["O", 0.9135, 0.9355, 0.8431], ["Si", 0.8125, 0.2564, 0.7029], ["Si", 0.6435, 0.6599, 0.8129], ["O", 0.6971, 0.6093, 0.7054], ["O", 0.7144, 0.5397, 0.7556], ["O", 0.9401, 0.964, 0.6251], ["Si", 0.3119, 0.3315, 0.6399], ["O", 0.8394, 0.1973, 0.9592], ["N", 0.1492, 0.1793, 0.9326], ["Si", 0.0113, 0.5112, 0.8135], ["O", 0.151, 0.5289, 0.698], ["O", 0.1036, 0.3879, 0.947], ["La", 0.3095, 0.6613, 0.7899], ["O", 0.154, 0.7415, 0.8735], ["O", 0.5608, 0.0682, 0.6306], ["Si", 0.6917, 0.7425, 0.6919], ["O", 0.9469, 0.899, 0.9225], ["O", 0.7966, 0.719, 0.7957], ["O", 0.7218, 0.9535, 0.8768], ["N", 0.8594, 0.6828, 0.6255], ["N", 0.1187, 0.4394, 0.8093], ["O", 0.7377, 0.3994, 0.8804], ["N", 0.9248, 0.5405, 0.7873], ["Si", 0.013, 0.6816, 0.9505], ["O", 0.5478, 0.7051, 0.7954], ["O", 0.1473, 0.8209, 0.626], ["O", 0.6626, 0.7711, 0.6254]]}, "structure_after_r2scan": {"lattice_angstrom": [[9.567, 5.524, 0.0], [-9.567, 5.524, 0.0], [0.0, 0.0, 47.724]], "sites_fractional": [["Ga", 0.0007, 0.504, 0.586], ["Ga", 0.166, 0.8339, 0.5873], ["Ga", 0.9952, 0.9971, 0.5885], ["Ga", 0.1679, 0.3341, 0.5839], ["Ga", 0.3328, 0.6678, 0.5917], ["Ga", 0.331, 0.1714, 0.5912], ["Ga", 0.4953, 0.4983, 0.5877], ["Ga", 0.6631, 0.8298, 0.5863], ["Ga", 0.5085, 0.0084, 0.5902], ["Ga", 0.6675, 0.3374, 0.5871], ["Ga", 0.8335, 0.6645, 0.586], ["Ga", 0.8342, 0.1711, 0.588], ["N", 0.1707, 0.6697, 0.5743], ["N", 0.3371, 0.0043, 0.5774], ["N", 0.1618, 0.1613, 0.5742], ["N", 0.3349, 0.5039, 0.5734], ["N", 0.5008, 0.8387, 0.5758], ["N", 0.4986, 0.3346, 0.575], ["N", 0.6641, 0.6633, 0.5739], ["N", 0.8297, 0.0011, 0.5751], ["N", 0.6683, 0.1698, 0.574], ["N", 0.8335, 0.5003, 0.5729], ["N", 0.0008, 0.8356, 0.5735], ["N", 0.9997, 0.3358, 0.5741], ["Ga", 0.1684, 0.6674, 0.5337], ["Ga", 0.3346, 0.0013, 0.5348], ["Ga", 0.1662, 0.1647, 0.5336], ["Ga", 0.3345, 0.502, 0.5332], ["Ga", 0.4992, 0.8341, 0.5344], ["Ga", 0.4994, 0.3335, 0.5339], ["Ga", 0.666, 0.6655, 0.5331], ["Ga", 0.8332, 0.0005, 0.5337], ["Ga", 0.6665, 0.1665, 0.5335], ["Ga", 0.8331, 0.4998, 0.5327], ["Ga", 0.0006, 0.8342, 0.5332], ["Ga", 0.9994, 0.3336, 0.5331], ["N", 0.0, 0.5, 0.5201], ["N", 0.1667, 0.8333, 0.5201], ["N", 0.0, 0.0, 0.5201], ["N", 0.1667, 0.3333, 0.5201], ["N", 0.3333, 0.6667, 0.5201], ["N", 0.3333, 0.1667, 0.5201], ["N", 0.5, 0.5, 0.5201], ["N", 0.6667, 0.8333, 0.5201], ["N", 0.5, 0.0, 0.5201], ["N", 0.6667, 0.3333, 0.5201], ["N", 0.8333, 0.6667, 0.5201], ["N", 0.8333, 0.1667, 0.5201], ["Ga", 0.0, 0.5, 0.4791], ["Ga", 0.1667, 0.8333, 0.4791], ["Ga", 0.0, 0.0, 0.4791], ["Ga", 0.1667, 0.3333, 0.4791], ["Ga", 0.3333, 0.6667, 0.4791], ["Ga", 0.3333, 0.1667, 0.4791], ["Ga", 0.5, 0.5, 0.4791], ["Ga", 0.6667, 0.8333, 0.4791], ["Ga", 0.5, 0.0, 0.4791], ["Ga", 0.6667, 0.3333, 0.4791], ["Ga", 0.8333, 0.6667, 0.4791], ["Ga", 0.8333, 0.1667, 0.4791], ["N", 0.1667, 0.6667, 0.4657], ["N", 0.3333, 1.0, 0.4657], ["N", 0.1667, 0.1667, 0.4657], ["N", 0.3333, 0.5, 0.4657], ["N", 0.5, 0.8333, 0.4657], ["N", 0.5, 0.3333, 0.4657], ["N", 0.6667, 0.6667, 0.4657], ["N", 0.8333, 1.0, 0.4657], ["N", 0.6667, 0.1667, 0.4657], ["N", 0.8333, 0.5, 0.4657], ["N", 0.0, 0.8333, 0.4657], ["N", 1.0, 0.3333, 0.4657], ["Ga", 0.1667, 0.6667, 0.4246], ["Ga", 0.3333, 1.0, 0.4246], ["Ga", 0.1667, 0.1667, 0.4246], ["Ga", 0.3333, 0.5, 0.4246], ["Ga", 0.5, 0.8333, 0.4246], ["Ga", 0.5, 0.3333, 0.4246], ["Ga", 0.6667, 0.6667, 0.4246], ["Ga", 0.8333, 1.0, 0.4246], ["Ga", 0.6667, 0.1667, 0.4246], ["Ga", 0.8333, 0.5, 0.4246], ["Ga", 0.0, 0.8333, 0.4246], ["Ga", 1.0, 0.3333, 0.4246], ["N", 0.0, 0.5, 0.4112], ["N", 0.1667, 0.8333, 0.4112], ["N", 0.0, 0.0, 0.4112], ["N", 0.1667, 0.3333, 0.4112], ["N", 0.3333, 0.6667, 0.4112], ["N", 0.3333, 0.1667, 0.4112], ["N", 0.5, 0.5, 0.4112], ["N", 0.6667, 0.8333, 0.4112], ["N", 0.5, 0.0, 0.4112], ["N", 0.6667, 0.3333, 0.4112], ["N", 0.8333, 0.6667, 0.4112], ["N", 0.8333, 0.1667, 0.4112], ["Ga", 0.0, 0.5, 0.3702], ["Ga", 0.1667, 0.8333, 0.3702], ["Ga", 0.0, 0.0, 0.3702], ["Ga", 0.1667, 0.3333, 0.3702], ["Ga", 0.3333, 0.6667, 0.3702], ["Ga", 0.3333, 0.1667, 0.3702], ["Ga", 0.5, 0.5, 0.3702], ["Ga", 0.6667, 0.8333, 0.3702], ["Ga", 0.5, 0.0, 0.3702], ["Ga", 0.6667, 0.3333, 0.3702], ["Ga", 0.8333, 0.6667, 0.3702], ["Ga", 0.8333, 0.1667, 0.3702], ["N", 0.1667, 0.6667, 0.3568], ["N", 0.3333, 1.0, 0.3568], ["N", 0.1667, 0.1667, 0.3568], ["N", 0.3333, 0.5, 0.3568], ["N", 0.5, 0.8333, 0.3568], ["N", 0.5, 0.3333, 0.3568], ["N", 0.6667, 0.6667, 0.3568], ["N", 0.8333, 1.0, 0.3568], ["N", 0.6667, 0.1667, 0.3568], ["N", 0.8333, 0.5, 0.3568], ["N", 0.0, 0.8333, 0.3568], ["N", 1.0, 0.3333, 0.3568], ["H", 0.3333, 1.0, 0.3354], ["H", 0.1667, 0.1667, 0.3354], ["H", 0.3333, 0.5, 0.3354], ["H", 0.5, 0.8333, 0.3354], ["H", 0.6667, 0.6667, 0.3354], ["H", 0.6667, 0.1667, 0.3354], ["H", 0.8333, 0.5, 0.3354], ["H", 0.0, 0.8333, 0.3354], ["H", 1.0, 0.3333, 0.3354], ["Ga", 0.0031, 0.5051, 0.0004], ["Ga", 0.169, 0.8377, 0.0001], ["Ga", 0.997, 0.0083, 0.0024], ["Ga", 0.163, 0.3168, 0.9996], ["Ga", 0.3293, 0.6603, 0.9994], ["Ga", 0.3353, 0.1767, 0.0012], ["Ga", 0.4877, 0.4855, 0.0026], ["Ga", 0.6693, 0.8312, 0.9977], ["Ga", 0.5073, 0.0003, 0.9992], ["Ga", 0.6722, 0.3272, 0.998], ["Ga", 0.8325, 0.6665, 0.0003], ["Ga", 0.8432, 0.1672, 0.9994], ["N", 0.1707, 0.672, 0.014], ["N", 0.3389, 0.0062, 0.0112], ["N", 0.1692, 0.1606, 0.0168], ["N", 0.3269, 0.4925, 0.0138], ["N", 0.4998, 0.8273, 0.0116], ["N", 0.509, 0.3319, 0.0137], ["N", 0.6598, 0.658, 0.0116], ["N", 0.8252, 0.9946, 0.0148], ["N", 0.6737, 0.1659, 0.0139], ["N", 0.831, 0.4995, 0.013], ["N", 0.9975, 0.8369, 0.013], ["N", 0.005, 0.3393, 0.013], ["Ga", 0.1674, 0.6671, 0.0543], ["Ga", 0.3345, 0.0011, 0.0535], ["Ga", 0.167, 0.1664, 0.0561], ["Ga", 0.3314, 0.4991, 0.0545], ["Ga", 0.5004, 0.8325, 0.0532], ["Ga", 0.5022, 0.3329, 0.0547], ["Ga", 0.6661, 0.6664, 0.0538], ["Ga", 0.8315, 0.9997, 0.0548], ["Ga", 0.6681, 0.1669, 0.054], ["Ga", 0.8323, 0.4991, 0.0539], ["Ga", 0.9999, 0.8344, 0.0542], ["Ga", 0.0004, 0.3341, 0.0539], ["N", 0.0, 0.5, 0.0678], ["N", 0.1667, 0.8333, 0.0678], ["N", 0.0, 0.0, 0.0678], ["N", 0.1667, 0.3333, 0.0678], ["N", 0.3333, 0.6667, 0.0678], ["N", 0.3333, 0.1667, 0.0678], ["N", 0.5, 0.5, 0.0678], ["N", 0.6667, 0.8333, 0.0678], ["N", 0.5, 0.0, 0.0678], ["N", 0.6667, 0.3333, 0.0678], ["N", 0.8333, 0.6667, 0.0678], ["N", 0.8333, 0.1667, 0.0678], ["Ga", 0.0, 0.5, 0.1088], ["Ga", 0.1667, 0.8333, 0.1088], ["Ga", 0.0, 0.0, 0.1088], ["Ga", 0.1667, 0.3333, 0.1088], ["Ga", 0.3333, 0.6667, 0.1088], ["Ga", 0.3333, 0.1667, 0.1088], ["Ga", 0.5, 0.5, 0.1088], ["Ga", 0.6667, 0.8333, 0.1088], ["Ga", 0.5, 0.0, 0.1088], ["Ga", 0.6667, 0.3333, 0.1088], ["Ga", 0.8333, 0.6667, 0.1088], ["Ga", 0.8333, 0.1667, 0.1088], ["N", 0.1667, 0.6667, 0.1223], ["N", 0.3333, 1.0, 0.1223], ["N", 0.1667, 0.1667, 0.1223], ["N", 0.3333, 0.5, 0.1223], ["N", 0.5, 0.8333, 0.1223], ["N", 0.5, 0.3333, 0.1223], ["N", 0.6667, 0.6667, 0.1223], ["N", 0.8333, 1.0, 0.1223], ["N", 0.6667, 0.1667, 0.1223], ["N", 0.8333, 0.5, 0.1223], ["N", 0.0, 0.8333, 0.1223], ["N", 1.0, 0.3333, 0.1223], ["Ga", 0.1667, 0.6667, 0.1633], ["Ga", 0.3333, 1.0, 0.1633], ["Ga", 0.1667, 0.1667, 0.1633], ["Ga", 0.3333, 0.5, 0.1633], ["Ga", 0.5, 0.8333, 0.1633], ["Ga", 0.5, 0.3333, 0.1633], ["Ga", 0.6667, 0.6667, 0.1633], ["Ga", 0.8333, 1.0, 0.1633], ["Ga", 0.6667, 0.1667, 0.1633], ["Ga", 0.8333, 0.5, 0.1633], ["Ga", 0.0, 0.8333, 0.1633], ["Ga", 1.0, 0.3333, 0.1633], ["N", 0.0, 0.5, 0.1767], ["N", 0.1667, 0.8333, 0.1767], ["N", 0.0, 0.0, 0.1767], ["N", 0.1667, 0.3333, 0.1767], ["N", 0.3333, 0.6667, 0.1767], ["N", 0.3333, 0.1667, 0.1767], ["N", 0.5, 0.5, 0.1767], ["N", 0.6667, 0.8333, 0.1767], ["N", 0.5, 0.0, 0.1767], ["N", 0.6667, 0.3333, 0.1767], ["N", 0.8333, 0.6667, 0.1767], ["N", 0.8333, 0.1667, 0.1767], ["Ga", 0.0, 0.5, 0.2177], ["Ga", 0.1667, 0.8333, 0.2177], ["Ga", 0.0, 0.0, 0.2177], ["Ga", 0.1667, 0.3333, 0.2177], ["Ga", 0.3333, 0.6667, 0.2177], ["Ga", 0.3333, 0.1667, 0.2177], ["Ga", 0.5, 0.5, 0.2177], ["Ga", 0.6667, 0.8333, 0.2177], ["Ga", 0.5, 0.0, 0.2177], ["Ga", 0.6667, 0.3333, 0.2177], ["Ga", 0.8333, 0.6667, 0.2177], ["Ga", 0.8333, 0.1667, 0.2177], ["N", 0.1667, 0.6667, 0.2311], ["N", 0.3333, 1.0, 0.2311], ["N", 0.1667, 0.1667, 0.2311], ["N", 0.3333, 0.5, 0.2311], ["N", 0.5, 0.8333, 0.2311], ["N", 0.5, 0.3333, 0.2311], ["N", 0.6667, 0.6667, 0.2311], ["N", 0.8333, 1.0, 0.2311], ["N", 0.6667, 0.1667, 0.2311], ["N", 0.8333, 0.5, 0.2311], ["N", 0.0, 0.8333, 0.2311], ["N", 1.0, 0.3333, 0.2311], ["H", 0.3333, 1.0, 0.2525], ["H", 0.1667, 0.1667, 0.2525], ["H", 0.3333, 0.5, 0.2525], ["H", 0.5, 0.8333, 0.2525], ["H", 0.6667, 0.6667, 0.2525], ["H", 0.6667, 0.1667, 0.2525], ["H", 0.8333, 0.5, 0.2525], ["H", 0.0, 0.8333, 0.2525], ["H", 1.0, 0.3333, 0.2525], ["N", 0.359, 0.6757, 0.6298], ["Si", 0.8203, 0.8022, 0.6365], ["O", 0.411, 0.3164, 0.8541], ["O", 0.3282, 0.3104, 0.9727], ["O", 0.5083, 0.6206, 0.7418], ["O", 0.6505, 0.7128, 0.846], ["O", 0.1403, 0.9155, 0.8386], ["O", 0.0027, 0.5328, 0.6247], ["O", 0.0017, 0.6561, 0.67], ["O", 0.728, 0.2488, 0.6725], ["O", 0.1828, 0.0255, 0.7789], ["O", 0.3305, 0.4439, 0.9261], ["O", 0.4853, 0.8889, 0.7408], ["Si", 0.6722, 0.1547, 0.9485], ["O", 0.8909, 0.4402, 0.8399], ["Si", 0.3025, 0.2873, 0.9377], ["O", 0.3102, 0.384, 0.8087], ["O", 0.8333, 0.2029, 0.6269], ["Si", 0.3764, 0.2004, 0.725], ["O", 0.0951, 0.9075, 0.6914], ["O", 0.5516, 0.0123, 0.9624], ["Si", 0.792, 0.7706, 0.9389], ["O", 0.1061, 0.1535, 0.8297], ["O", 0.0114, 0.1518, 0.9766], ["Si", 0.5804, 0.528, 0.7344], ["Si", 0.8351, 0.3713, 0.8703], ["Si", 0.6974, 0.211, 0.6389], ["O", 0.6627, 0.2886, 0.9599], ["O", 0.6833, 0.3352, 0.625], ["O", 0.7411, 0.8418, 0.9622], ["O", 0.7295, 0.8561, 0.7151], ["Si", 0.0834, 0.6072, 0.8978], ["La", 0.6936, 0.8782, 0.7642], ["O", 0.7936, 0.2045, 0.8673], ["La", 0.0629, 0.387, 0.6571], ["O", 0.9947, 0.5477, 0.964], ["O", 0.6446, 0.0763, 0.7758], ["Si", 0.1083, 0.0954, 0.761], ["O", 0.0427, 0.6713, 0.7227], ["Si", 0.9973, 0.6701, 0.6366], ["N", 0.9162, 0.1232, 0.9117], ["Si", 0.7435, 0.8869, 0.8479], ["O", 0.4578, 0.4899, 0.6295], ["Si", 0.5538, 0.0537, 0.7478], ["O", 0.7048, 0.9481, 0.8206], ["O", 0.2128, 0.1538, 0.7331], ["Si", 0.4231, 0.3413, 0.8219], ["Si", 0.2385, 0.5146, 0.9372], ["O", 0.2115, 0.5975, 0.912], ["Si", 0.0468, 0.5238, 0.7246], ["O", 0.5753, 0.4804, 0.8141], ["Si", 0.3443, 0.0718, 0.7837], ["O", 0.8124, 0.8065, 0.6706], ["O", 0.1438, 0.8289, 0.9624], ["Si", 0.135, 0.2875, 0.8092], ["O", 0.4217, 0.2134, 0.8028], ["O", 0.102, 0.2183, 0.7776], ["O", 0.0988, 0.0489, 0.8805], ["O", 0.429, 0.116, 0.7506], ["La", 0.3325, 0.015, 0.657], ["O", 0.2657, 0.8151, 0.6889], ["O", 0.3173, 0.6211, 0.9622], ["O", 0.1781, 0.335, 0.622], ["Si", 0.0685, 0.0102, 0.8479], ["Si", 0.1946, 0.7988, 0.8429], ["O", 0.9674, 0.4462, 0.8913], ["La", 0.5634, 0.0457, 0.8265], ["O", 0.1337, 0.67, 0.8183], ["O", 0.6719, 0.1231, 0.9148], ["O", 0.2498, 0.3403, 0.6706], ["N", 0.3235, 0.1935, 0.63], ["O", 0.4675, 0.3629, 0.7322], ["Si", 0.4876, 0.6549, 0.6415], ["O", 0.4213, 0.2693, 0.9233], ["O", 0.9538, 0.9902, 0.7497], ["Si", 0.997, 0.2052, 0.944], ["O", 0.3624, 0.8737, 0.844], ["Si", 0.0234, 0.0481, 0.9098], ["O", 0.0152, 0.677, 0.9173], ["N", 0.5272, 0.6838, 0.6755], ["O", 0.3775, 0.956, 0.793], ["O", 0.1598, 0.5502, 0.7493], ["Si", 0.7981, 0.5756, 0.7829], ["La", 0.9712, 0.0191, 0.6996], ["Si", 0.1016, 0.7655, 0.6943], ["O", 0.6786, 0.652, 0.9198], ["O", 0.8656, 0.6934, 0.9596], ["O", 0.3976, 0.1494, 0.696], ["La", 0.5513, 0.4461, 0.8943], ["O", 0.9043, 0.1915, 0.6948], ["La", 0.3687, 0.6912, 0.7083], ["O", 0.8872, 0.391, 0.7203], ["Si", 0.7738, 0.0984, 0.8939], ["O", 0.6578, 0.1452, 0.7224], ["O", 0.9004, 0.915, 0.8455], ["Si", 0.7944, 0.2429, 0.7032], ["Si", 0.6298, 0.6466, 0.8147], ["O", 0.6735, 0.5927, 0.7062], ["O", 0.6948, 0.5339, 0.757], ["O", 0.9349, 0.9572, 0.6261], ["Si", 0.306, 0.3296, 0.6401], ["O", 0.831, 0.186, 0.9591], ["N", 0.1346, 0.1663, 0.9325], ["Si", 0.9958, 0.5, 0.8138], ["O", 0.1342, 0.5185, 0.6972], ["O", 0.0926, 0.3773, 0.9481], ["La", 0.2907, 0.6098, 0.7893], ["O", 0.1291, 0.706, 0.8706], ["O", 0.5515, 0.0616, 0.6305], ["Si", 0.6762, 0.729, 0.6922], ["O", 0.9276, 0.8883, 0.9214], ["O", 0.7827, 0.702, 0.7982], ["O", 0.7085, 0.9485, 0.8761], ["N", 0.8525, 0.6759, 0.6257], ["N", 0.0888, 0.4124, 0.8102], ["O", 0.7038, 0.3831, 0.8786], ["N", 0.9015, 0.517, 0.7876], ["Si", 0.0128, 0.688, 0.9507], ["O", 0.5363, 0.692, 0.7965], ["O", 0.1407, 0.8147, 0.6264], ["O", 0.6579, 0.7677, 0.6256]]}, "definitions": "The barrier for holes is the channel's valence edge less the insulator's, and that for electrons is the insulator's conduction edge less the channel's. By our own rule, the glass's valence edge passes over one filled level for every 20 anions, which in oxides usually puts it 0.2 to 0.7 eV under the highest, and with nitrogen can put it further. Its conduction edge passes over up to as many empty levels that are spread over fewer than ten atoms.", "run_times": ["r²SCAN and HSE06 on the channel's crystal (4 atoms): 11 s on 16 vCPUs (Intel Xeon).", "melt, quench and vibrations of the glass with PET-MAD, 6 runs (112 atoms): 2,209 to 2,926 s each on 4 vCPUs (AMD EPYC).", "r²SCAN relaxation of the glass in the DFT code, 6 runs (112 atoms): 128 to 378 s each on 16 vCPUs (AMD EPYC, Intel Xeon).", "levels of the glass in the DFT code, once with HSE06 and twice with dielectric-dependent PBE0, 6 runs (112 atoms): 214 to 426 s each on 16 vCPUs (AMD EPYC).", "melt and quench of the insulator on the channel with PET-MAD, 10 runs (289 atoms): 1,390 to 3,757 s each on 16 vCPUs (AMD EPYC).", "r²SCAN relaxation of the stack in the DFT code, 10 runs (379 atoms): 383 to 1,233 s each on 16 vCPUs (AMD EPYC, Intel Xeon)."]}